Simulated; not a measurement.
{"formula": "YMg4Pd", "space_group": "Pmma", "property": "Bader charges", "method": {"name": "r²SCAN, with Bader's analysis of the density", "program": "our DFT code", "known_error": "In our tests on over 100 crystals, our DFT code's and VASP's mean charges of an element differed by 0.01 e in the median, and by about 0.3 e at most, in perchlorates, where our DFT code's match a calculation with all the electrons."}, "notes": ["Sites are numbered by element in the order of the structure's list, and are given only where an element's atoms differ by 0.05 e or more.", "A Bader charge is not an oxidation state: in a salt it's usually smaller, and in an alloy it also counts how the atoms share the space.", "Our own script averages the atoms' charges, and gives any maximum of the density on a bond between two like atoms of a non-metal or metalloid to those atoms.", "Electrons between the atoms, as in an electride, count as an atom's unless the density has a maximum there."], "structure": {"cell": {"a": 8.717, "b": 4.164, "c": 7.406}, "sites": [["Y", "2e", 0.25, 0, 0.4044], ["Mg", "2a", 0, 0, 0], ["Mg", "2f", 0.25, 0.5, 0.0497], ["Mg", "4j", 0.0602, 0.5, 0.6948], ["Pd", "2e", 0.25, 0, 0.7943]], "relaxed_in": "r²SCAN", "starting_structure": "a calculated one from the Alexandria database"}, "values": {"mean_charges_e": {"Y": 1.32, "Mg": 0.78, "Pd": -4.2}, "charges_of_unlike_sites_e": {"Mg1": 1.21, "Mg2": 0.32, "Mg3": 0.79}, "mean_basin_volumes_Å3": {"Y": 22.0, "Mg": 14.5, "Pd": 51.8}, "electrons_outside_the_atoms_per_formula_unit": 0.23}, "ground_state": {"method": "r²SCAN", "program": "our DFT code", "energy_above_hull_meV_per_atom": 19, "magnetic_order": "none"}, "notes_on_the_results": {"notes": ["The density has maxima away from the nuclei, whose 0.23 electrons per formula unit belong to no atom."]}, "run_times": {"this_property": ["Our DFT code, r²SCAN single point with Bader charges (12 atoms, 320 k-points): 40 s on 4 vCPUs (AMD EPYC)."]}}